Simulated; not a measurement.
{"formula": "Y2AgO2", "space_group": "I4/mmm", "property": "electric field gradients and quadrupole couplings", "method": {"name": "r²SCAN", "program": "dft", "known_error": "In our tests on 74 crystals, 83 quadrupole couplings of various elements lay typically 10% from the measured ones, and within 25% four times in five, though small ones can be far off."}, "notes": ["The gradients are for atoms at rest. Vzz is the tensor's principal value of largest size. A coupling is the size of eQVzz/h, for the isotope's tabulated quadrupole moment Q (Stone, IAEA, INDC(NDS)-0833, 2021)."], "caution": "Some of these results are doubtful; see the notes after them.", "structure": {"cell": {"a": 3.905, "c": 11.931}, "sites": [["Ag", "2a", 0, 0, 0], ["Y", "4e", 0, 0, 0.3405], ["O", "4d", 0, 0.5, 0.25]], "relaxed_in": "r²SCAN", "starting_structure": "a calculated one from the Alexandria database"}, "values": {"sites": {"Ag": {"Vzz_1e21_V_per_m2": 15.7, "asymmetry": 0.0}, "Y": {"Vzz_1e21_V_per_m2": 2.63, "asymmetry": 0.0}, "O": {"Vzz_1e21_V_per_m2": 1.03, "asymmetry": 0.0, "Vzz_axis": "along c", "isotope": "17O", "quadrupole_coupling_size_MHz": 0.638, "highest_NQR_line_MHz": 0.191}}}, "ground_state": {"method": "r²SCAN", "program": "dft", "energy_above_hull_meV_per_atom": 41, "magnetic_order": "none"}, "notes_on_the_results": {"notes": ["By Löwdin's projections, O's p orbital along the axis of Vzz holds 1.67 electrons, and the two across it 1.66 each on average. These counts move charge from anions to cations, so they compare only between sites with like neighbours, and to about 0.03 electron. In our tests an imbalance of under 0.2 electron followed the gradient poorly.", "At Ag and Y, a coarser mesh of k-points may change the gradient by up to a quarter, or by 0.04 × 10²¹ V/m² where it is small."]}, "run_times": {"this_property": ["r²SCAN single point with electric field gradients, 2 runs (5 atoms): 11 s (2,048 k-points) and 18 s (4,608 k-points) on 4 vCPUs (AMD EPYC).", "r²SCAN single point (5 atoms, 972 k-points): 9 s on 4 vCPUs (AMD EPYC).", "Together these used 2.5 vCPU-minutes."]}}